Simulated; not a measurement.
{"material": "PtTe on 6H-SiC(000-1)", "family": "contacts to silicon carbide", "design": {"semiconductor": "6H-SiC", "face": "(000-1)", "contact": "PtTe"}, "name": "PtTe on 6H-SiC(000-1)", "semiconductor": "6H-SiC", "semiconductor_face": "(000-1)", "contact": "PtTe", "contact_structure": "relaxed from COD 8104022", "contact_space_group": "R-3m", "spin": "none, so any magnetic order is left out", "terminating_element": null, "segregated_element": null, "method": "Periodic cells of alternating semiconductor and contact, each with two interfaces and its own orientation of the contact, which takes the strain. The learned potential PET-MAD chose each cell's endings and arrangement. Our DFT code then relaxed all but the semiconductor's middle in r²SCAN (PAW, 480 eV). A barrier joins r²SCAN's Fermi level to the bulk's HSE06 band edges through the electrostatic potential in that middle, with spin–orbit coupling in the valence edge. It is the named face's, and the interface energy is the mean of that face's and the opposite one's. The interface energy is against the bulk semiconductor and the strained contact, whose strain energy is the learned potential's, at the chemical potentials given, which are in the middle of any range that is left free, and against the pure element for any added atoms. That with no reservoir has each cell at the potentials that favour it least, of those that the two crystals allow. A relaxation has settled once its forces are under 0.12 eV/Å and the next step promises under 0.03 eV, or once they are under 0.35 eV/Å and two steps have gained under 0.03 eV.", "check_against_measurements": {"summary": "This method failed its comparison with measurements on such contacts. Against 8 published barriers of cleanly laid or reacted contacts on bare 6H-SiC, it was 0.39 eV off (root mean square), and 0.18 eV too high on average. Seven more, on oxygen-covered 3C-SiC, were 0.71 eV too low. Over all 15, the difference between two contacts was 0.51 eV off, which is worse than the 0.41 eV of predicting none, and had the right sign in only 12 of 23 pairs that differ by 0.2 eV or more. Most compounds, and interface energies, are unchecked. The calculated gaps are 0.11 to 0.14 eV under the measured ones in Hara's thesis (Kyoto University). So these values are this method's, and aren't known to be a real contact's.", "properties": {}}, "notes": ["with one cell, the barrier is that of the arrangement found, and another search could give a different one", "on this polar face the barrier is rough, as the potential's slope in the semiconductor's middle is followed in a straight line to the face", "every interface is clean and at 0 K; the search lets the outer 3 to 4 Å of each crystal mix, which for a reactive metal can take up most or all of the contact, as that may be only 11 Å thick", "the search is short and can miss the lowest arrangement, and the barriers have no image lowering or band bending", "the k-mesh is shifted to leave out the zone's centre, so states at a band's very edge aren't sampled; a negative barrier means that the Fermi level lies in the band, and its size is rough", "VASP supplied the band edges' small steps from the k-mesh to the true extrema, and the spin–orbit shift", "the search could add or remove outer atoms, so the element that meets the contact needn't be the one that usually ends this face"], "electron_barrier_eV": 1.36, "hole_barrier_eV": 1.55, "hse06_band_gap_eV": 2.91, "interface_energy_J_per_m2": 0.67, "interface_energy_with_no_reservoir_J_per_m2": 1.07, "values_are": "means over the cells", "cells_without_a_result": 0, "barrier_standard_error_eV": 0.27, "barrier_standard_error_is": "from the 0.27 eV by which such a contact's cells usually scatter", "chemical_potentials_against_the_elements_eV": {"Si": -0.36, "C": -0.36, "Pt": -0.38, "Te": -0.38}, "cells": [{"contact_face": "(0001)", "contact_strains_percent": [2.3, 2.3], "area_angstrom2": 57.4, "formula": "C56Pt15Si63Te16", "electron_barrier_eV": 1.36, "hole_barrier_eV": 1.55, "interface_energy_J_per_m2": 0.67, "rough_electron_barrier_at_the_opposite_face_eV": 0.73, "k_mesh": [4, 4, 1], "largest_force_eV_per_angstrom": 0.094, "relaxation_settled": true, "thickest_mixed_layer_angstrom": 0.0, "contact_atoms": 31, "contact_atoms_over_3.6_angstrom_from_the_semiconductors": 16, "structure_from_the_learned_potential": {"lattice_angstrom": [[6.153, 5.329, 0.0], [-7.692, 2.664, 0.0], [-2.087, 1.812, 35.112]], "species": ["Te", "Te", "Te", "Te", "Pt", "Pt", "Pt", "Si", "Si", "Si", "Si", "Si", "Si", "Si", "C", "C", "C", "C", "C", "C", "C", "Si", "Si", "Si", "Si", "Si", "Si", "Si", "C", "C", "C", "C", "C", "C", "C", "Si", "Si", "Si", "Si", "Si", "Si", "Si", "C", "C", "C", "C", "C", "C", "C", "Si", "Si", "Si", "Si", "Si", "Si", "Si", "C", "C", "C", "C", "C", "C", "C", "Si", "Si", "Si", "Si", "Si", "Si", "Si", "C", "C", "C", "C", "C", "C", "C", "Si", "Si", "Si", "Si", "Si", "Si", "Si", "C", "C", "C", "C", "C", "C", "C", "Si", "Si", "Si", "Si", "Si", "Si", "Si", "C", "C", "C", "C", "C", "C", "C", "Si", "Si", "Si", "Si", "Si", "Si", "Si", "C", "C", "C", "C", "C", "C", "C", "Si", "Si", "Si", "Si", "Si", "Si", "Si", "Pt", "Pt", "Pt", "Pt", "Te", "Te", "Te", "Te", "Te", "Te", "Te", "Te", "Pt", "Pt", "Pt", "Pt", "Pt", "Pt", "Pt", "Pt", "Te", "Te", "Te", "Te"], "cartesian_positions_angstrom": [[-6.306, 2.555, -12.9], [-2.813, 1.726, -12.877], [-3.142, 6.493, -12.889], [1.129, 4.377, -12.871], [-0.163, 2.021, -12.805], [-4.185, 4.059, -12.777], [-1.476, 4.446, -12.686], [-4.59, 4.41, -10.467], [-0.005, 1.802, -10.452], [-1.522, 4.434, -10.388], [-0.022, 7.169, -10.367], [4.605, 4.407, -10.348], [-3.054, 1.765, -10.336], [1.511, 4.432, -10.335], [1.522, 6.235, -9.805], [3.061, 3.531, -9.788], [-1.522, 0.862, -9.78], [-1.526, 6.221, -9.775], [-6.154, 3.594, -9.767], [-3.06, 3.545, -9.754], [-0.01, 3.55, -9.73], [-6.152, 3.57, -7.871], [3.07, 3.544, -7.872], [-1.53, 0.883, -7.867], [1.532, 6.226, -7.867], [-3.073, 3.554, -7.86], [-1.532, 6.22, -7.86], [-0.004, 3.548, -7.847], [3.074, 5.328, -7.272], [-3.075, 5.333, -7.26], [-4.617, 2.67, -7.259], [-7.685, 2.667, -7.255], [0.001, 5.331, -7.252], [-1.54, 2.658, -7.248], [1.538, 2.669, -7.241], [-4.615, 2.666, -5.349], [-3.076, 5.332, -5.349], [-1.539, 2.662, -5.345], [0.002, 5.33, -5.345], [0.003, 0.001, -5.348], [1.54, 2.666, -5.343], [3.077, 5.33, -5.353], [-6.152, 3.553, -4.722], [3.078, 3.555, -4.724], [-3.077, 3.554, -4.725], [-1.537, 6.218, -4.724], [-1.538, 0.886, -4.725], [-0.001, 3.553, -4.723], [1.54, 6.218, -4.726], [-6.153, 3.553, -2.831], [3.077, 3.553, -2.831], [-3.077, 3.553, -2.831], [-1.538, 6.217, -2.831], [-1.538, 0.888, -2.831], [0.0, 3.553, -2.831], [1.538, 6.217, -2.831], [0.0, 1.776, -2.204], [1.538, 4.441, -2.204], [-4.615, 4.441, -2.204], [4.615, 4.441, -2.204], [-3.077, 1.776, -2.204], [-1.538, 4.441, -2.204], [0.0, 7.105, -2.204], [0.0, 1.776, -0.317], [1.538, 4.441, -0.317], [-4.615, 4.441, -0.317], [4.615, 4.441, -0.317], [-3.077, 1.776, -0.317], [-1.538, 4.441, -0.317], [0.0, 7.105, -0.317], [-4.615, 2.664, 0.307], [-3.077, 5.329, 0.307], [-1.538, 2.664, 0.307], [0.0, 5.329, 0.307], [0.0, 0.0, 0.307], [1.538, 2.664, 0.307], [3.077, 5.329, 0.307], [-4.615, 2.664, 2.2], [-3.077, 5.329, 2.2], [-1.538, 2.664, 2.2], [0.0, 5.329, 2.2], [0.0, 0.0, 2.2], [1.538, 2.664, 2.2], [3.077, 5.329, 2.2], [0.0, 1.776, 2.831], [1.538, 4.441, 2.831], [-4.615, 4.441, 2.831], [4.615, 4.441, 2.831], [-3.077, 1.776, 2.831], [-1.538, 4.441, 2.831], [0.0, 7.105, 2.831], [0.004, 1.785, 4.719], [1.546, 4.429, 4.719], [-4.627, 4.437, 4.719], [4.614, 4.422, 4.726], [-3.077, 1.774, 4.694], [-1.524, 4.446, 4.726], [-0.014, 7.113, 4.726], [-6.17, 3.562, 5.385], [3.076, 3.53, 5.386], [-3.074, 3.558, 5.295], [-1.538, 6.215, 5.397], [-1.533, 0.88, 5.296], [0.018, 3.559, 5.385], [1.53, 6.212, 5.296], [-3.077, 3.559, 7.154], [-1.531, 0.88, 7.155], [1.53, 6.209, 7.156], [0.019, 3.564, 7.306], [3.079, 3.526, 7.308], [-6.174, 3.558, 7.307], [-1.54, 6.215, 7.318], [-1.542, 2.648, 7.742], [-4.6, 2.663, 7.745], [3.067, 5.336, 7.746], [0.029, 5.348, 7.938], [-0.035, 0.012, 7.939], [-3.073, 5.288, 7.938], [1.537, 2.66, 8.021], [-1.91, 2.68, 9.564], [3.28, 5.636, 9.569], [-4.448, 2.331, 9.57], [0.31, 5.778, 9.807], [5.605, 5.376, 9.809], [-2.842, 4.827, 9.809], [1.539, 2.667, 9.968], [-0.422, 2.003, 11.16], [-4.602, 3.962, 11.161], [1.94, 4.697, 11.163], [-1.542, 6.217, 11.178], [-3.092, 1.78, 12.486], [3.839, 3.42, 12.708], [-6.662, 2.956, 12.71], [-0.269, 4.288, 12.713], [-2.315, 4.02, 15.501], [1.555, 2.654, 15.485], [0.776, 6.631, 15.476], [4.615, 5.353, 15.482], [-4.622, 3.522, 16.677], [-0.76, 2.245, 16.667], [-1.542, 6.244, 16.687], [2.322, 4.868, 16.69], [-0.005, 4.463, 18.128], [-3.845, 5.728, 18.134], [-3.044, 1.759, 18.12], [-6.93, 3.148, 18.138], [-2.294, 3.963, 19.366], [1.536, 2.746, 19.357], [0.785, 6.694, 19.198], [4.626, 5.264, 19.261]]}, "structure_relaxed_in_r2scan": {"lattice_angstrom": [[6.153, 5.329, 0.0], [-7.692, 2.664, 0.0], [-2.106, 1.741, 35.152]], "species": ["Te", "Te", "Te", "Te", "Pt", "Pt", "Pt", "Si", "Si", "Si", "Si", "Si", "Si", "Si", "C", "C", "C", "C", "C", "C", "C", "Si", "Si", "Si", "Si", "Si", "Si", "Si", "C", "C", "C", "C", "C", "C", "C", "Si", "Si", "Si", "Si", "Si", "Si", "Si", "C", "C", "C", "C", "C", "C", "C", "Si", "Si", "Si", "Si", "Si", "Si", "Si", "C", "C", "C", "C", "C", "C", "C", "Si", "Si", "Si", "Si", "Si", "Si", "Si", "C", "C", "C", "C", "C", "C", "C", "Si", "Si", "Si", "Si", "Si", "Si", "Si", "C", "C", "C", "C", "C", "C", "C", "Si", "Si", "Si", "Si", "Si", "Si", "Si", "C", "C", "C", "C", "C", "C", "C", "Si", "Si", "Si", "Si", "Si", "Si", "Si", "C", "C", "C", "C", "C", "C", "C", "Si", "Si", "Si", "Si", "Si", "Si", "Si", "Pt", "Pt", "Pt", "Pt", "Te", "Te", "Te", "Te", "Te", "Te", "Te", "Te", "Pt", "Pt", "Pt", "Pt", "Pt", "Pt", "Pt", "Pt", "Te", "Te", "Te", "Te"], "cartesian_positions_angstrom": [[-6.291, 2.536, -12.897], [-2.768, 1.758, -12.878], [-3.202, 6.458, -12.888], [1.093, 4.445, -12.862], [-0.134, 1.993, -12.811], [-4.211, 4.049, -12.784], [-1.495, 4.415, -12.687], [-4.592, 4.396, -10.472], [0.0, 1.796, -10.463], [-1.516, 4.435, -10.396], [-0.027, 7.164, -10.371], [4.6, 4.401, -10.362], [-3.048, 1.776, -10.346], [1.504, 4.428, -10.353], [1.526, 6.234, -9.806], [3.057, 3.527, -9.786], [-1.522, 0.863, -9.781], [-1.533, 6.216, -9.768], [-6.154, 3.586, -9.752], [-3.054, 3.548, -9.745], [-0.007, 3.545, -9.722], [-6.152, 3.57, -7.875], [3.066, 3.541, -7.881], [-1.529, 0.878, -7.877], [1.532, 6.226, -7.879], [-3.07, 3.552, -7.865], [-1.532, 6.22, -7.867], [-0.002, 3.545, -7.853], [3.073, 5.326, -7.266], [-3.076, 5.332, -7.252], [-4.616, 2.669, -7.25], [-7.685, 2.665, -7.245], [0.002, 5.33, -7.246], [-1.538, 2.654, -7.239], [1.538, 2.667, -7.23], [-4.616, 2.665, -5.353], [-3.077, 5.33, -5.353], [-1.538, 2.66, -5.348], [0.001, 5.33, -5.35], [0.001, 0.0, -5.351], [1.54, 2.664, -5.344], [3.075, 5.328, -5.359], [-6.153, 3.552, -4.719], [3.078, 3.554, -4.722], [-3.077, 3.553, -4.723], [-1.538, 6.217, -4.722], [-1.54, 0.885, -4.722], [-0.0, 3.553, -4.72], [1.54, 6.218, -4.723], [-6.153, 3.553, -2.831], [3.077, 3.553, -2.831], [-3.077, 3.553, -2.831], [-1.538, 6.217, -2.831], [-1.538, 0.888, -2.831], [0.0, 3.553, -2.831], [1.538, 6.217, -2.831], [0.0, 1.776, -2.204], [1.538, 4.441, -2.204], [-4.615, 4.441, -2.204], [4.615, 4.441, -2.204], [-3.077, 1.776, -2.204], [-1.538, 4.441, -2.204], [0.0, 7.105, -2.204], [0.0, 1.776, -0.317], [1.538, 4.441, -0.317], [-4.615, 4.441, -0.317], [4.615, 4.441, -0.317], [-3.077, 1.776, -0.317], [-1.538, 4.441, -0.317], [0.0, 7.105, -0.317], [-4.615, 2.664, 0.307], [-3.077, 5.329, 0.307], [-1.538, 2.664, 0.307], [0.0, 5.329, 0.307], [0.0, 0.0, 0.307], [1.538, 2.664, 0.307], [3.077, 5.329, 0.307], [-4.615, 2.664, 2.2], [-3.077, 5.329, 2.2], [-1.538, 2.664, 2.2], [0.0, 5.329, 2.2], [0.0, 0.0, 2.2], [1.538, 2.664, 2.2], [3.077, 5.329, 2.2], [0.0, 1.776, 2.831], [1.538, 4.441, 2.831], [-4.615, 4.441, 2.831], [4.615, 4.441, 2.831], [-3.077, 1.776, 2.831], [-1.538, 4.441, 2.831], [0.0, 7.105, 2.831], [0.005, 1.787, 4.723], [1.544, 4.435, 4.724], [-4.626, 4.442, 4.723], [4.615, 4.428, 4.729], [-3.076, 1.777, 4.702], [-1.528, 4.449, 4.727], [-0.012, 7.115, 4.728], [-6.167, 3.561, 5.378], [3.076, 3.539, 5.379], [-3.075, 3.561, 5.299], [-1.537, 6.218, 5.389], [-1.532, 0.883, 5.3], [0.011, 3.564, 5.374], [1.53, 6.22, 5.301], [-3.075, 3.561, 7.16], [-1.532, 0.884, 7.162], [1.531, 6.22, 7.163], [0.006, 3.573, 7.292], [3.081, 3.537, 7.3], [-6.174, 3.556, 7.298], [-1.535, 6.217, 7.314], [-1.549, 2.649, 7.76], [-4.597, 2.67, 7.764], [3.065, 5.349, 7.754], [0.034, 5.359, 7.936], [-0.037, 0.01, 7.93], [-3.067, 5.291, 7.922], [1.527, 2.668, 7.97], [-1.883, 2.686, 9.594], [3.279, 5.6, 9.583], [-4.461, 2.387, 9.607], [0.339, 5.771, 9.818], [5.614, 5.342, 9.803], [-2.852, 4.843, 9.796], [1.475, 2.666, 9.875], [-0.366, 1.948, 11.156], [-4.664, 4.12, 11.118], [1.932, 4.597, 11.143], [-1.514, 6.192, 11.181], [-2.857, 1.433, 12.585], [3.924, 3.435, 12.773], [-6.561, 2.93, 12.726], [-0.251, 4.262, 12.74], [-2.335, 3.992, 15.541], [1.536, 2.628, 15.507], [0.742, 6.596, 15.478], [4.59, 5.338, 15.52], [-4.629, 3.498, 16.676], [-0.757, 2.221, 16.679], [-1.549, 6.218, 16.721], [2.304, 4.849, 16.713], [0.008, 4.431, 18.157], [-3.831, 5.71, 18.163], [-3.037, 1.748, 18.127], [-6.918, 3.135, 18.152], [-2.276, 3.932, 19.397], [1.534, 2.707, 19.379], [0.795, 6.673, 19.188], [4.632, 5.273, 19.253]]}}], "notes_on_the_results": {"notes": ["the search could add or remove atoms at the chemical potentials given, as if from a reservoir, and the interface energy includes what that gained; had the two crystals been their only source, with pure elements left over, the same cells would give 1.07 J/m², or less if those elements reacted in turn"]}, "run_times": ["structure search with the learned potential PET-MAD, 2 runs (150 to 164 atoms): 683 to 862 s each on 16 vCPUs (AMD EPYC).", "r²SCAN relaxation in our DFT code (150 atoms): 193 s on 16 vCPUs (Intel Xeon).", "r²SCAN single point in our DFT code (150 atoms): 500 s on 16 vCPUs (Intel Xeon)."]}